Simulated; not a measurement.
{"formula": "BaAl2O4", "space_group": "P6_3", "property": "point defect", "of": {"defect": "interstitial Ba"}, "method": {"name": "r²SCAN supercell at one k-point, searched from several starting structures in PBEsol, relaxed in VASP, given its energies by single points in our DFT code, corrected for its size, and set against HSE06's band edges", "program": "VASP 6.6.1 for the supercells' structures, with our DFT code for their energies, our DFT code for the band edges and the permittivity, and pydefect 0.10.1 for the correction", "known_error": "This sort of defect wasn't checked systematically, but donors' levels deeper than 0.1 eV were 0.4 eV from measured ones on average, and anion vacancies' 0.6 eV; formation energies were 0.5 eV off for Schottky and Frenkel pairs, nearly all in halides, and a like calculation of neutral oxygen vacancies was 0.8 eV off. All those tests but the oxygen vacancies' had VASP's energies for the supercells, and not our DFT code's. The cells weren't relaxed again in our DFT code, which would usually change the energies only slightly. A capture's relaxation and emission peak are more sensitive to that."}, "notes": ["Charges from +2 to 0 were calculated, in a supercell of 112 atoms whose images lie 10.5 Å apart. There, at one mean-value k-point, away from Γ, VASP relaxed eight defect structures with PBEsol, and then, with r²SCAN, the best at each charge that the defect held. A relaxation stops, often at its first step in the second functional, once it is predicted to gain under 4 meV more in the first or 8 meV in the second, and that gain is counted. One that runs out of steps may have up to 50 meV left. The size correction (after Kumagai and Oba) uses a static permittivity of 10.6 to 10.8 by axis.", "Only its likeliest places were calculated, so a lower one may have been missed. Only the nearest neighbours are listed, so longer bonds may be left out. HSE06 often makes so wide a gap too narrow, by a few tenths of an eV or, in the widest, by over 2 eV, so levels may lie further from one edge or both than is given, and one just inside the true gap may be missed. The edges' error also passes into the formation energies of charged states, and of those with a shallow or localised carrier.", "The remaining notes are on the crystal's structure and ground state.", "The gap in r²SCAN is typically 20 to 30% too narrow, by our tests."], "caution": "Some of these results are doubtful; see the notes after them.", "values": {"host_band_gap_eV": 5.8, "stable_charges": [2, 1, 0], "further_charges_may_be_stable": true, "transition_levels": [{"charges": "+2/+1", "above_valence_band_eV": 5.15, "below_conduction_band_eV": 0.65, "kind": "electron localised at the defect"}, {"charges": "+1/0", "above_valence_band_eV": null, "below_conduction_band_eV": null}], "formation_energy_with_fermi_level_at_valence_band_top_eV": {"+2": -7.17, "+1": -2.01, "0": null}, "formation_energy_with_fermi_level_in_mid_gap_eV": -1.36, "growth_for_these_energies": {"favours_the_defect": "most", "chemical_potentials_from_elements_at_0_K_eV": {"Ba": -0.22}, "in_equilibrium_with": ["solid Ba₃Al₄O₉ (structure by analogy)", "solid Ba₇Al₁₀ from the Materials Project"]}, "opposite_growth": {"chemical_potentials_from_elements_at_0_K_eV": {"Ba": -5.51}, "in_equilibrium_with": ["O₂ gas at 1000 K and 1 bar", "solid Ba₂Al₆O₁₁ (structure by analogy)"], "adds_to_formation_energy_eV": 5.29}, "unpaired_electrons": {"+2": 0, "+1": 1}, "capture_of_a_carrier": {"charge_before": 1, "captures": "hole", "zero_phonon_line_eV": 5.15, "relaxation_energy_eV": 1.05, "mean_phonon_energy_meV": 55, "huang_rhys_factor": 18.9, "classical_barrier_to_nonradiative_capture_eV": 4.03, "emission_peak_if_radiative_eV": 4.11, "emission_width_at_300_K_eV": 0.64}}, "structure": {"cell": {"a": 10.458, "c": 8.789}, "sites": [["Ba", "2a", 0, 0, 0], ["Ba", "6c", 0.0077, 0.5009, 0.0121], ["Al", "2b", "1/3", "2/3", 0.2018], ["Al", "2b", "1/3", "2/3", 0.8009], ["Al", "6c", 0.1539, 0.3281, 0.7048], ["Al", "6c", 0.1552, 0.3311, 0.3181], ["O", "2b", "1/3", "2/3", 1.0013], ["O", "6c", -0.0031, 0.8197, 0.7342], ["O", "6c", -0.0004, 0.3136, 0.8006], ["O", "6c", 0.1112, 0.3212, 0.5114], ["O", "6c", 0.1818, 0.6846, 0.7439], ["O", "6c", 0.1792, 0.5009, 0.2565]], "relaxed_in": "r²SCAN", "starting_structure": "a measured one from the Crystallography Open Database"}, "ground_state": {"method": "r²SCAN", "program": "our DFT code", "energy_above_hull_meV_per_atom": 0, "magnetic_order": "none"}, "notes_on_the_results": {"notes": ["Aligned by the mean electrostatic potential, HSE06's valence-band top lies 0.81 eV below r²SCAN's, and its conduction-band bottom 0.26 eV above r²SCAN's, whose gap is 4.74 eV with the supercell's settings. Unless it is said below, a deep level stays put while those edges move, so its depth changes by that edge's shift.", "The formation energies and levels are from single points in our DFT code with r²SCAN, at the same k-point, on the structures that VASP relaxed: the perfect cell's and the defect's at charges of +2, +1 and 0, and also as the trapped electron distorts it. The elements' energies are our DFT code's too, as the chemical potentials are. The structures, the spins, the orbitals that decide which states count, the band masses and the relaxation that follows a capture are VASP's. So are r²SCAN's own gap and band edges above, and the energy by which the perfect crystal traps a carrier, which therefore compares only roughly with the energies here.", "At the level (+2/+1) the electron is localised on a pair of Ba that were 3.35 Å apart. Its energy is taken from the orbital that it fills, in the distorted cell with that orbital empty, since r²SCAN would spread it out, and moves with the conduction-band bottom from r²SCAN to HSE06. The level (+1/0) isn't given: a further electron may well be held like the one before it, but this method can't show how deeply. It isn't known whether the defect can turn negative.", "At a charge of +2, it has 9 O at 2.67 to 2.88 Å and 2 Al at 2.95 to 2.99 Å. At a charge of +1 the defect has the localised electron. It is shared by two Ba, which close from 3.35 to 3.17 Å and hold 43% and 26% of its orbital.", "From its element at 0 K, whatever else that would form, it costs 0.22 eV less.", "At a charge of +1 the defect can capture a hole from the valence-band top, which frees 5.15 eV. The atoms then move, by 3.9 amu^½ Å in mass-weighted distance, and give 1.05 eV to phonons, so the emission peaks at 4.11 eV. Of that relaxation, 0.33 eV is the correction for the cell's size, mostly for the ions' polarisation beyond it. The motion and its forces are only those within the cell. By the forces that set off that motion, the phonons' mean energy is 55 meV, and so the Huang–Rhys factor is 19. That makes the band 0.57 eV wide at half its height in the cold, and 0.64 eV at 300 K. The two states' parabolas cross 4.0 eV up, which is the classical barrier to capture without light. Any error in HSE06's gap passes into these energies. Stiff modes rule the phonons' mean energy, so the Huang–Rhys factor is a lower bound. The hole is taken from its band's edge, though by this method it first traps itself in this crystal, by 0.84 eV, which would lower the zero-phonon line by as much. In our tests in GaN, this method's emission peaks were 0.15 to 0.9 eV too low.", "These further numbers aren't settled. A state at a charge of 0 isn't counted, since this method can't put a further, loosely held electron on the same footing as the trapped first one. If it is counted, then by r²SCAN's own states, at +2, +1 and 0, without the trapped one, (+1/0) lies 0.58 eV inside the conduction band. A carrier in a wide orbital is counted from its band edge there, and moves with it from r²SCAN to HSE06. The energy of so spread an electron depends on the cell. At its one k-point, the perfect crystal's lowest empty level lies 0.53 eV above the conduction-band bottom.", "These numbers aren't settled, and are only for information. With the Fermi level at the valence-band top, the formation energy came out at 3.74 eV or less at a charge of 0. A bound isn't a run's energy, but that of the next charge with a weakly bound carrier added.", "O₂ is taken as no richer than at 1000 K and 1 bar, and all else is at 0 K. With the Fermi level less than 3.58 eV above the valence-band top its energy is below zero, so it would form until it had pushed the Fermi level back."]}, "run_times": {"this_property": ["Our DFT code, r²SCAN single point (56 atoms, 3×3×3 k-mesh): 14 s on 16 vCPUs (AMD EPYC).", "Our DFT code, r²SCAN single point, 5 runs (1 k-point): from 1.7 min (112 atoms) to 7.8 min (113 atoms, charged cell) on 4 vCPUs (Intel Xeon), summing to 28 min.", "Our DFT code, HSE06 single point with band energies (56 atoms, 12 k-points, bands at 1 k-point): 3.6 min on 32 vCPUs (AMD EPYC).", "Our DFT code, r²SCAN single point with band energies (56 atoms, 36 k-points, bands at 4 k-points): 24 s on 16 vCPUs (AMD EPYC).", "Our DFT code, r²SCAN single point with band energies (56 atoms, 36 k-points, bands at 12 k-points): 1.9 min on 4 vCPUs (Intel Xeon).", "Our DFT code, r²SCAN DFPT Γ-point phonons, permittivity and Born charges with their ground state (56 atoms, 3×3×3 k-mesh, further k-points of its own for the field's response): 6.1 min on 16 vCPUs (AMD EPYC).", "pydefect, finite-size charge corrections, 13 runs: 3 to 5 s each on 4 vCPUs, summing to 46 s.", "Its runs, timed or not, include those on the perfect crystal, and any on an element, but not those behind its hull of competing phases."]}}